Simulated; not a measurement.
{"formula": "Sr4TlSn3", "space_group": "Pmm2", "property": "Mössbauer parameters", "of": {"nucleus": "119Sn"}, "method": {"name": "r²SCAN", "program": "dft", "known_error": "In our tests its isomer shifts missed 27 measured ones by 0.12 mm/s on average, and its splittings were typically a quarter off, and too large for tin(II)."}, "notes": ["The parameters are for atoms at rest. Velocities are for the γ ray of 23.87 keV. The splitting has the sign of eQVzz, for the excited level's tabulated quadrupole moment Q of −132 mb (Stone, IAEA, INDC(NDS)-0833, 2021). A site's number counts its element's sites in the structure's order.", "The isomer shift is against CaSnO₃ or SnO₂, from the density at the nucleus by a straight line that is fitted to the measured shifts of 27 sites. How well it ranks similar crystals hasn't been tested.", "Spin–orbit coupling is left out, which can move the gradients at and beside Tl and Sn. In our tests it moved some heavy elements' by next to nothing, and Bi's in Bi₂Se₃ by over half."], "structure": {"cell": {"a": 4.634, "b": 5.018, "c": 12.126}, "sites": [["Sr", "1a", 0, 0, 0], ["Sr", "1b", 0, 0.5, 0.4987], ["Sr", "1c", 0.5, 0, 0.2713], ["Sr", "1d", 0.5, 0.5, 0.7684], ["Tl", "1a", 0, 0, 0.7169], ["Sn", "1b", 0, 0.5, 0.2106], ["Sn", "1c", 0.5, 0, 0.5566], ["Sn", "1d", 0.5, 0.5, 0.0573]], "relaxed_in": "r²SCAN", "starting_structure": "a calculated one from the Alexandria database"}, "values": {"sites": {"Sn1": {"isomer_shift_mm_per_s": 1.99, "quadrupole_splitting_mm_per_s": 1.72, "Vzz_1e21_V_per_m2": -19.5, "asymmetry": 0.65, "Vzz_axis": "along b"}, "Sn2": {"isomer_shift_mm_per_s": 1.95, "quadrupole_splitting_mm_per_s": 0.9, "Vzz_1e21_V_per_m2": -10.1, "asymmetry": 0.66, "Vzz_axis": "along b"}, "Sn3": {"isomer_shift_mm_per_s": 2.0, "quadrupole_splitting_mm_per_s": 1.72, "Vzz_1e21_V_per_m2": -19.6, "asymmetry": 0.6, "Vzz_axis": "along b"}}, "mean_isomer_shift_mm_per_s": 1.98}, "ground_state": {"method": "r²SCAN", "program": "dft", "energy_above_hull_meV_per_atom": 0, "magnetic_order": "none"}, "notes_on_the_results": {"notes": ["By Löwdin's projections, Sn1's valence shell holds 1.35 s and 2.99 p electrons, of which the p orbital along the axis of Vzz holds 1.20 electrons, and the two across it 0.90 each on average; Sn2's valence shell holds 1.31 s and 3.06 p electrons, of which the p orbital along the axis of Vzz holds 1.15 electrons, and the two across it 0.95 each on average; Sn3's valence shell holds 1.36 s and 2.98 p electrons, of which the p orbital along the axis of Vzz holds 1.20 electrons, and the two across it 0.89 each on average. These counts move charge from anions to cations, so they compare only between sites with like neighbours, and to about 0.03 electron. In our tests such counts followed large changes of a gradient, but not always those of about 10%. In a few test crystals an s electron was worth about +3.6 mm/s of shift, and a p electron −0.4."]}, "run_times": {"this_property": ["r²SCAN single point with electric field gradients, 2 runs (8 atoms): 9 s (704 k-points) and 15 s (1,430 k-points) on 16 vCPUs (AMD EPYC).", "r²SCAN single point (8 atoms, 336 k-points): 65 s on 4 vCPUs (Intel Xeon).", "Together these used 11 vCPU-minutes."]}}